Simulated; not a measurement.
{"formula": "MnAl2Cl8", "space_group": "C2/c", "property": "magnetic ground state among collinear orders", "method": {"name": "r²SCAN+U+rVV10 (U = 1.7 eV on Mn)", "program": "dft", "known_error": "On oxides and halides with a U in our tests, it told rightly whether a magnet has a net moment or is an antiferromagnet in 158 of 184, missed measured ordered moments by 0.3 μB on average, and gave an order to 10 of 11 that really have none. Its competing phases and elements may have used any of our builds. Put on one zero, their energies agreed within 0.13 meV per atom in nine of ten, but about one magnetic run in fifty ended in another state."}, "notes": ["The moments are spins alone, and a site's is that within a sphere whose radius is about 0.4 of its atom's shortest bond.", "In our tests on five chlorides and bromides, the gap in r²SCAN with a U was up to 1.5 eV too narrow."], "caution": "Some of these results are doubtful; see the notes after them.", "structure": {"cell": {"a": 16.981, "b": 7.583, "c": 11.672, "beta": 131.75}, "sites": [["Mn", "4e", 0, -0.0165, 0.25], ["Al", "8f", 0.0905, 0.2579, 0.5351], ["Cl", "8f", 0.0696, 0.2288, 0.1837], ["Cl", "8f", 0.0917, 0.2548, 0.7225], ["Cl", "8f", 0.1619, 0.0208, 0.5328], ["Cl", "8f", 0.1633, 0.4894, 0.5482]], "relaxed_in": "r²SCAN+U+rVV10 (U = 1.7 eV on Mn)", "starting_structure": "a calculated one from the Alexandria database"}, "values": {"magnetic_order": "antiferromagnetic", "kind_of_order_is_decided_in_this_method": false, "net_moment_μB_per_formula_unit": 0.0, "site_moments_μB": {"Mn": [4.5, -4.5]}, "list_of_orders": [{"order": "the ground state's order (spins opposed in all of the Mn–Mn pairs at 5.84 Å and all at 7.26 Å)", "energy_meV_per_magnetic_atom": -0.3}, {"order": "spins opposed in all of the Mn–Mn pairs at 5.84 Å and half at 7.26 Å", "energy_meV_per_magnetic_atom": -0.3}, {"order": "spins opposed in half of the Mn–Mn pairs at 5.84 Å and all at 7.26 Å", "energy_meV_per_magnetic_atom": -0.2}, {"order": "spins opposed in half of the Mn–Mn pairs at 5.84 Å and none at 7.26 Å", "energy_meV_per_magnetic_atom": -0.2}, {"order": "parallel spins", "energy_meV_per_magnetic_atom": 0}]}, "ground_state": {"method": "r²SCAN+U+rVV10", "program": "dft", "energy_above_hull_meV_per_atom": 19}, "notes_on_the_results": {"notes": ["By their coarse meshes of k-points, the list's energies can be several meV off.", "The lowest orders that were compared lie within 1 meV per magnetic atom of each other, so in this method the crystal would order only below about 10 K, if at all, unless other pairs of spins couple more strongly.", "The crystal's relaxation moved far from the starting structure.", "The magnetic order is undecided, since the lowest states are too close to rank with confidence. One of them has a net moment of 5.0 μB per formula unit, and the values are for another. Spins are opposed in all of the Mn–Mn pairs at 5.84 Å and in all at 7.26 Å. The spins form alternating (001) layers, 4.4 Å apart.", "This is the lowest state found from 14 collinear starts. The list's distances and energies, per Mn, are from rougher runs with fewer k-points, on the structure relaxed from parallel spins. With the full k-points, and relaxed only where that promised a gain, this state lies 0.3 meV per Mn below parallel spins. Relaxing this order promised next to no gain, so its structure is the one to which the parallel start relaxed. The gap depends on the order: in r²SCAN+U+rVV10 and on the same k-points, another state, with a net moment of 5.0 μB per formula unit, has a gap that is 0.09 eV narrower. The list leaves out further states, from −0.2 up."]}}